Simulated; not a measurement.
{"formula": "Sc6Si2C", "space_group": "Fm-3m", "property": "a calculation that gave no result", "of": {"calculation": "magnetocrystalline anisotropy", "settings": {"functional": "r2SCAN", "self-consistent": false}}, "method": {"name": "magnetocrystalline anisotropy, for the crystal as relaxed in r²SCAN", "program": "dft"}, "caution": "The crystal's structure or ground state is in some doubt; see the notes after the results.", "structure": {"cell": {"a": 8.763}, "sites": [["Sc", "24e", 0.2485, 0, 0], ["Si", "8c", 0.25, 0.25, 0.25], ["C", "4a", 0, 0, 0]], "relaxed_in": "r²SCAN", "starting_structure": "a calculated one from the Alexandria database"}, "ground_state": {"method": "r²SCAN", "program": "dft", "energy_above_hull_meV_per_atom": 107, "magnetic_order": "ferromagnetic", "kind_of_order_is_decided_in_this_method": false}, "notes_on_the_results": {"notes": ["No orbital moments are given, since the spins' response to spin–orbit coupling could not be solved. By its cubic symmetry the crystal has no anisotropy of second order.", "The remaining notes are on the crystal's structure and ground state.", "The magnetic order is undecided, since the lowest states are too close to rank with confidence. DFT often gives a metal weak moments that the real one lacks, so this one's may not be real."]}, "run_times": {"this_calculation": ["r²SCAN single point with force-theorem magnetic anisotropy, stopped by an error (9 atoms, 6×6×6 k-mesh, spin-polarised): 8 s on 16 vCPUs (AMD EPYC)."]}}